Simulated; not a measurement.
{"fragment": "Al(C2H5)2", "formula": "AlC4H10", "face": "RuAl(100)", "about": "Part of a network of reactions for the thermal atomic layer deposition of RuAl on itself. The slab was cut from the crystal at rev-vdW-DF2's lattice (a = 2.993 Å), and is 8.8 Å thick, with its lowest 57% of atoms held and Al outermost. In rev-vdW-DF2 it had the lowest surface energy of 8 endings of 5 low-index faces that aren't polar, each in its smallest cell, at chemical potentials midway between those of the film's equilibria with its two neighbouring solids. In rev-vdW-DF2's tests of this slab with Cl, CO and an adatom, a finer k-mesh than the energies' moved an energy of adsorption by up to 0.02 eV (0.9%), a wider cell (where the site was the same) by 0.02 eV (0.9%), and more held layers by 0.02 eV (1.2%), where the percentages are of those energies' mean size.", "method": "Plane-wave PAW DFT. rev-vdW-DF2 made the structures and vibrations, from starts that learned potentials proposed, and r²SCAN+rVV10, optB88-vdW and RPBE are single points on those structures. optB88-vdW is close kin to rev-vdW-DF2, so their agreement shows little, and RPBE has no dispersion, so it binds large fragments too weakly. A star marks what is adsorbed. Each fragment is alone in its cell on a clean face, where a film that grows is crowded and rough. Energies are electronic, with no zero-point energy unless they say so. The slab is Al48Ru36, with its lowest 48 atoms held, in a cell of 1.07 nm² by 27.5 Å, with a dipole correction. Its k-mesh is 2×2 shifted for structures and 3×3 for energies, which are extrapolated from a Gaussian smearing of 0.2 eV. Each energy had a search for lower electronic states. rev-vdW-DF2's also tested for a magnet, and the other methods have spin only where it found one. Free molecules and solids were relaxed in rev-vdW-DF2 too, in cells and meshes of their own, and each method has one cutoff for them and the slab. Atoms count as bonded within 1.22 times the sum of their covalent radii plus 0.1 Å, and hollows of different stacking aren't told apart. Wavenumbers are with the slab held still, so by the reduced mass the stretch of a bond to one of its atoms is too low, by up to about half where that atom is much the lighter.", "search": "The learned potential PET-MAD relaxed 112 starts, which were made by docking it at random sites. It then tried 96 changes to the lowest. Another learned potential relaxed 144 more starts. DFT relaxed 5 of the proposed structures.", "known_errors": ["Against 9 binding energies of H, O and small molecules on Ru, Rh and Ir, derived from measurements, the mean absolute error was 0.33 eV (29% of the mean size) in rev-vdW-DF2, 0.49 (43%) in r²SCAN+rVV10, 0.33 (29%) in optB88-vdW and 0.29 (25%) in RPBE. In rev-vdW-DF2, all of them were too strong. RPBE's error is mostly that of NH₃ and two alkanes, which it binds too weakly or not at all. In rev-vdW-DF2, 7 differences between them of over 0.2 eV (0.61 on average) were 25% off, and 100% had the right sign. So rev-vdW-DF2 missed our pass mark (0.2 eV and 25%, with differences under 50% off and 85% right in sign). Trends between faces are barely tested. No measured case had a halogen, a precursor or a large ligand, or was on Mo or a compound.", "In all 26 whole reactions that were checked against tabulated enthalpies (of metal halides, carbonyls and RuO₄), all four methods put the way from the gaseous precursor to the film too far uphill, by a mean 1.6 to 1.9 eV a molecule (47% to 57% of the mean size). Their spread doesn't show this error, and how it's shared among the steps is unknown.", "A random 75 early fragments were searched again, about three times as hard and from another seed. In rev-vdW-DF2 that found a state over 0.1 eV lower (3% of a mean formation energy) in 6 of them, by at most 0.8 eV. The larger ones among them had had about 50 to 65 starts on PET-MAD, where later ones have 112."], "formation_energy_eV": {"reaction": "Al(solid) + 4 CH4(g) → Al(C2H5)2* + 3 H2(g)", "rev-vdW-DF2": 2.26, "r²SCAN+rVV10": 2.51, "optB88-vdW": 2.09, "RPBE": 3.41, "range": "1.32 eV, 51% of their mean size (0.42 eV without RPBE)", "signs": "agree"}, "in_rev-vdW-DF2": {"bonded": "Al to 4 Al and 1 Ru; C to 1 Al", "bonds_to_the_slab_Å": {"Al1–Ru(s)": [2.5], "Al1–Al(s)": [2.59, 2.79, 2.83, 2.94], "C9–Al(s)": [2.38]}, "own_bonds_Å": {"Al1–C2": 2.0, "C2–C5": 1.54, "Al1–C9": 2.1, "C9–C12": 1.54}, "bader_charge_e": 0.29, "bader_charges_e": {"Al1": 1.9, "C2": -0.65, "C5": 0.03, "C9": -0.8, "C12": 0.02}, "work_function_eV": {"clean": 3.36, "with_it": 3.3}, "d_band_centre_of_the_bonded_atoms_when_clean_eV": -1.24, "largest_move_of_a_slab_atom_Å": 0.43, "wavenumbers_cm-1": "49 59 68 76 119 128 134 168 173 211 231 274 304 445 496 581 604 871 892 927 936 968 970 1164 1168 1201 1205 1355 1358 1371 1388 1433 1438 1445 1452 2860 2880 2888 2910 2910 2930 2960 2967 2970 2976", "poses_and_their_eV_above_it_on_the_structures_mesh": [["Al to 4 Al and 1 Ru; C to 1 Al", 0.0], ["Al to 4 Al and 1 Ru; C to 1 Al", 0.02]], "structure_Å": "Al1 0.00 0.00 1.67; C2 -1.26 -0.08 3.21; H3 -2.20 -0.59 2.90; H4 -0.84 -0.73 4.00; C5 -1.60 1.31 3.79; H6 -2.29 1.24 4.64; H7 -2.09 1.95 3.03; H8 -0.70 1.84 4.13; C9 1.87 0.40 2.54; H10 1.43 1.17 3.21; H11 2.78 0.93 2.18; C12 2.32 -0.83 3.34; H13 2.99 -0.56 4.18; H14 1.47 -1.38 3.77; H15 2.87 -1.54 2.69; Ru(s) -0.17 -0.01 -0.83; Al(s) -0.63 2.22 0.03; Al(s) 2.06 0.44 0.16; Al(s) -2.40 -0.46 0.02; Al(s) 0.26 -2.26 0.05"}, "run_times": ["a search for a fragment's poses with the learned potential PET-MAD (99 atoms): 792 s on 16 vCPUs (AMD EPYC).", "relaxations with a learned potential, and not DFT (99 atoms): 35 s on one shared H100.", "rev-vdW-DF2 relaxation of a slab, 6 runs (84 to 99 atoms): 28 to 315 s each on 16 vCPUs (AMD EPYC).", "rev-vdW-DF2 single point on a slab, with a search for lower electronic states, 3 runs (84 to 99 atoms): 16 to 373 s each on 16 vCPUs (AMD EPYC).", "r²SCAN+rVV10 single point on a slab, with a search for lower electronic states, 2 runs (84 to 99 atoms): 105 to 168 s each on 16 vCPUs (AMD EPYC).", "optB88-vdW single point on a slab, with a search for lower electronic states, 2 runs (84 to 99 atoms): 30 to 69 s each on 16 vCPUs (AMD EPYC).", "RPBE single point on a slab, with a search for lower electronic states, 2 runs (84 to 99 atoms): 25 to 46 s each on 16 vCPUs (AMD EPYC).", "rev-vdW-DF2 force constants of an adsorbate by finite differences in the DFT code, 3 runs (99 atoms): 557 to 650 s each on 16 vCPUs (AMD EPYC)."]}